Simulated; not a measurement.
{"formula": "Hf2N", "space_group": "R-3m", "property": "band gap", "method": {"name": "HSE06, without phonons or spin–orbit coupling", "program": "dft", "known_error": "In our tests HSE06 left no gap in two magnets that are measured to have one of about 1 eV or more."}, "notes": ["The calculation keeps the crystal's symmetry, so it could miss a gap that needs orbitals or charges to order, or atoms to pair."], "caution": "The crystal's structure or ground state is in some doubt; see the notes after the results.", "values": {"band_gap_eV": 0.0}, "structure": {"cell": {"a": 3.215, "c": 15.573}, "sites": [["Hf", "6c", 0, 0, 0.2532], ["N", "3a", 0, 0, 0]], "relaxed_in": "r²SCAN", "starting_structure": "a calculated one from the Alexandria database"}, "ground_state": {"method": "r²SCAN", "program": "dft", "energy_above_hull_meV_per_atom": 99, "band_gap_eV": 0.0, "band_gap_with_spin_orbit_eV": 0.0, "magnetic_order": "antiferromagnetic"}, "notes_on_the_results": {"notes": ["The remaining notes are on the crystal's structure and ground state.", "Another structure of this formula, one from OQMD in space group Pnnm, lies 93 meV per atom below the crystal.", "Only some starts reach its moments, and DFT often gives such a metal moments that the real one lacks, so this one's may not be real."]}, "run_times": {"this_property": ["HSE06 single point with band energies (6 atoms, 169 k-points, bands at 8 k-points, spin-polarised): 42 s on 16 vCPUs (AMD EPYC)."]}}